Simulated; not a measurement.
{"property": "binding of a point defect to a dislocation", "host": "SiC", "host_structure": "zinc-blende", "dislocation": "90° Shockley partial", "burgers_vector": "1/6⟨112⟩, 1.78 Å long", "line": "⟨110⟩", "glide_plane": "{111}", "core": "C core", "form": "glide set, with the double-period reconstruction", "defect": "interstitial H", "series": ["Interstitials at the 90° Shockley partial (C core; double period) in 3C-SiC, by defect", "Interstitial H at the dislocations of 3C-SiC, by dislocation"], "definition": "The defect's energy in the perfect crystal less that at its best place found at the core, each over the same cell without it, so that a positive value means attraction. The defect is defined by the atoms added and removed, and may take any shape. The main value has the Fermi level at the middle of each method's own gap, and on each side the charge that HSE06 makes stable there, among those found. The cores' own bands keep their filling.", "cell": "A periodic cell of 576 atoms, 12.3 Å long along the line, has two straight dislocations of opposite sign, joined by a ribbon of intrinsic stacking fault. Each lies 15 Å from the nearest other, and the cell was strained to cancel its mean stress, except along the line. The two cores are chemically unlike. One dislocation takes the defect.", "method": "Plane-wave PAW DFT in our DFT code, at 0 K, with no vibrations or spin–orbit coupling. Every run has a cutoff of 330 eV (the middle of its fade, and below the program's default for many elements) and Gaussian smearing of 0.01 eV. r²SCAN relaxed the structures, at its own lattice. The values in HSE06 and a dielectric-dependent r²SCAN hybrid (15.3% exact exchange, which is 1/ε∞ in r²SCAN) are single points on those. Each supercell's energy follows our DFT code's search for lower electronic states, magnetic ones included. The reference is a perfect supercell of 576 atoms with the same length along the line. Forces are under 0.02 eV/Å, at the k-point (¼, ¼, ¼). Charged cells have Kumagai and Oba's correction, with r²SCAN's static permittivity (a mean of 9.8), and the two cells are aligned by the potential at the atoms farthest from the cores. A charge counts only where our own test finds its carriers bound to the defect, and not spread through the cell or along a core. A carrier that only a hybrid's own relaxation would trap is missed.", "search": "At the core the learned potential PET-MAD made 96 relaxations, from unlike hollows and other places and from random leaps. At each charge of the main search another learned potential relaxed 76 starts. DFT relaxed 13 structures: the lowest of those, and at other charges its own lowest and some with a bond opened. The perfect crystal was searched likewise, with 8 in DFT.", "known_errors": "This kind of calculation missed its small check against measurements. In Si, r²SCAN binds neutral O 44% and neutral B 90% more strongly than measured, and neutral Au 53% more weakly, though measurements average over sites. A weaker check of sites, mostly against images of nitride alloys, passed with 9 of 10: in eight cases in GaN, AlN and diamond (four from one experiment) r²SCAN puts the solute on the observed side of the core, as its size alone would, and in GaN it picks the dislocation that gathers more Al, but not the one that gathers more Mg. Binding energies in other hosts, and the charge levels, are unchecked. In 15 repeats, a cell with 1.8 times the atoms changed r²SCAN's binding by 0.025 eV (3%) on average, and by up to 0.08 eV (20%) for a charged dopant in GaAs. In 5, a longer line changed it by 0.016 eV (1%) on average. In 29 random cases, two searches from different seeds, one twice as wide and neither with exchanges of atoms, gave main values within 0.05 eV in 25. For a vacancy and an interstitial in SiC they differed by 0.6 and 0.7 eV (19 and 66%). In 6 cases the energy at some charge differed by over 0.1 eV, so the other charges and the levels are less sure. On 67 bindings in 14 semiconductors, r²SCAN in VASP differed by 0.024 eV (2%) on average, and at most by 0.18 eV (43%), for Cu in InP. That leaves out five in which VASP ended in another spin state, and those in which it gave no value. In 58 tests of r²SCAN, PBEsol and RPBE on small cells, these settings gave forces within 0.5% of those at 600 eV with the default cores.", "charge": {"at_the_core": 0, "in_the_perfect_crystal": 1}, "binding_energy_eV": {"r²SCAN": 1.63, "HSE06": 1.25, "dielectric-dependent r²SCAN hybrid": 1.62}, "agreement": "All find attraction. They span 0.38 eV, or 25% of their mean size.", "by_charge": {"+3": {"r²SCAN at the core": "leaves holes in a band", "r²SCAN in the perfect crystal": "not calculated"}, "+1": {"r²SCAN at the core": "1 C at 1.11 Å, 0.0 μB", "r²SCAN in the perfect crystal": "1 C at 1.11 Å, 0.0 μB", "binding_eV": {"r²SCAN": 1.23, "HSE06": 1.22}}, "0": {"r²SCAN at the core": "1 C at 1.09 Å, 1.0 μB", "r²SCAN in the perfect crystal": "4 Si + 6 C at 1.88–2.21 Å, 1.0 μB, and metastable, as freeing carriers to a band gains 0.22 eV"}, "−1": {"r²SCAN at the core": "1 C at 1.09 Å, 0.0 μB", "r²SCAN in the perfect crystal": "4 Si + 6 C at 1.81–2.23 Å, 0.0 μB", "binding_eV": {"r²SCAN": 1.66, "HSE06": 1.54}}, "−3": {"r²SCAN at the core": "leaves electrons in a band", "r²SCAN in the perfect crystal": "not calculated"}}, "charge_levels": {"about": "Transitions between the charges that count, in eV above the perfect crystal's valence edge, so with no shallow, hydrogen-like ones. HSE06 has only the charges that r²SCAN makes stable in or near its gap, at the core or in the crystal. The core's are given only within the window in which the clean core stays neutral, as judged by the clean array's bands and by opening a bond to trap two carriers.", "r²SCAN": {"crystal's_gap": 1.72, "in_the_perfect_crystal": {"+1/−1": 1.3}, "window": [0.52, 1.72], "at_the_core": "none found", "binding_eV_with_the_Fermi_level_at_the_window's_ends": [1.28, 1.66]}, "HSE06": {"crystal's_gap": 2.23, "in_the_perfect_crystal": {"+1/−1": 1.75}, "window": [0.55, 2.23], "at_the_core": {"+1/0": 1.08, "0/−1": 2.09}, "binding_eV_with_the_Fermi_level_at_the_window's_ends": [1.22, 1.54]}}, "by_place": {"about": "r²SCAN's binding at each unlike place that it relaxed, with the charge +1 there and in the perfect crystal. It leaves out 3 where the defect didn't hold that charge or the other dislocation changed, which may be lower.", "columns": ["x from the core's middle (Å)", "y", "the clean site's volume (% over the crystal's)", "nearest atoms", "binding (eV)"], "rows": [[1.9, 0.5, 1.0, "1 C at 1.11 Å", 1.23], [-1.8, 0.5, 1.0, "1 C at 1.11 Å", 1.22]]}, "structures_in_r²SCAN": {"about": "Of the main states. Atoms are given in Å from the guest, with z along the line, and at the core y normal to {111}. The crystal's nearest neighbours are 1.89 Å apart. An interstitial's clean site is the six nearest atoms of the clean cell. A Löwdin charge depends on its basis, and suits only a comparison of the two places.", "clean_core": {"period_ang": 6.16, "in_6.16_ang_of_line": {"rings_of_3_4_5_or_7_atoms": {"5": 4, "7": 8}, "atoms_without_their_four_usual_neighbours": {"C bonded to 1 C and 3 Si": 4}}, "shortest_and_longest_bonds_ang": {"Si–C": [1.82, 2.01], "C–C": [1.68, 1.69]}, "least_and_greatest_bond_angle_deg": [92, 136]}, "at_the_core": {"ang_from_the_core's_middle": 1.4, "side": "level with its middle", "clean_site's_Voronoi_volume_percent_over_the_crystal's": -0.4, "electron's_potential_energy_at_the_clean_site_over_the_far_atoms'_eV": -0.27, "nearest_atoms": "1 C at 1.09 Å", "host_atoms_that_moved_over_0.3_bonds": 1, "Lowdin_charge_e": 0.17, "moment_added_to_the_cell_muB": 1.0, "guest's_Hirshfeld_moment_muB": 0.02, "atoms": ["H 0.00 0.00 0.00", "C -1.06 -0.23 -0.01", "C 1.44 -0.32 -1.28", "Si 2.06 0.48 0.25", "Si -1.72 0.51 1.53", "Si -1.69 0.51 -1.58", "Si -1.13 -2.08 0.01", "C 1.53 2.34 0.08", "C 2.03 -0.28 2.08", "Si 1.44 -2.15 -1.45", "Si 1.51 -2.11 1.67", "Si 1.00 0.48 -2.88", "C -0.26 -2.67 1.55", "C -0.30 -2.72 -1.52", "C -1.36 2.39 -1.53", "C -1.37 2.39 1.53", "C -0.89 -0.15 3.04", "C -0.81 -0.13 -3.10", "Si 0.52 2.98 -1.48", "Si 0.51 2.96 1.58"]}, "in_the_perfect_crystal": {"nearest_atoms": "1 C at 1.11 Å", "host_atoms_that_moved_over_0.3_bonds": 0, "Lowdin_charge_e": 0.27, "moment_added_to_the_cell_muB": 0.0, "charge_correction_eV": 0.1, "atoms": ["H 0.00 0.00 0.00", "C -0.60 0.58 0.73", "Si -0.66 -1.46 0.83", "Si 1.25 1.27 0.81", "C 0.26 -1.95 -0.74", "Si -1.56 1.25 -0.81", "C 2.05 0.58 -0.75", "C -0.63 0.57 -2.30", "Si 2.06 -1.33 -0.75", "Si -0.63 -1.32 -2.30", "Si 1.16 1.21 -2.30", "Si -1.51 1.19 2.35", "C 0.27 -1.96 2.34", "C 2.05 0.57 2.33", "C -2.43 -1.97 0.79", "Si 2.05 -1.32 2.32"]}}, "run_times": ["r²SCAN relaxation of the host alone in the dipole's cell, with a search for lower electronic states, in our DFT code (576 atoms): 19 s on one H100.", "a search of a defect's sites and shapes, with the learned potential PET-MAD, 2 runs (576 atoms): 278 to 887 s each on 16 vCPUs (AMD EPYC, Intel Xeon).", "r²SCAN relaxation of the defect in the dipole's cell, with a search for lower electronic states, in our DFT code, 13 runs (577 atoms): 20 to 100 s each on one H100.", "relaxations with a learned potential, and not DFT, 10 runs (577 atoms): 17 to 30 s each on one shared H100.", "r²SCAN relaxation of the host after the guest has left, in the dipole's cell, with a search for lower electronic states, in our DFT code, 2 runs (576 atoms): 20 to 23 s each on one H100.", "HSE06 single point of the defect in the dipole's cell, with a search for lower electronic states, in our DFT code, 3 runs (577 atoms): 33 to 38 s each on one H100.", "HSE06 single point of the host alone in the dipole's cell, with a search for lower electronic states, in our DFT code (576 atoms): 29 s on one H100.", "r²SCAN relaxation of carriers that the clean core traps, in the dipole's cell, with a search for lower electronic states, in our DFT code, 2 runs (576 atoms): 24 to 63 s each on one H100.", "dielectric-dependent r²SCAN hybrid single point of the defect in the dipole's cell, with a search for lower electronic states, in our DFT code (577 atoms): 45 s on one H100.", "dielectric-dependent r²SCAN hybrid single point of the host alone in the dipole's cell, with a search for lower electronic states, in our DFT code (576 atoms): 43 s on one H100.", "r²SCAN relaxation of the host alone in the perfect supercell, with a search for lower electronic states, in our DFT code (576 atoms): 245 s on 16 vCPUs (AMD EPYC).", "r²SCAN relaxation of the defect in the perfect supercell, with a search for lower electronic states, in our DFT code, 8 runs (577 atoms): 18 to 57 s each on one H100.", "HSE06 single point of the defect in the perfect supercell, with a search for lower electronic states, in our DFT code, 2 runs (577 atoms): 31 to 34 s each on one H100.", "HSE06 single point of the host alone in the perfect supercell, with a search for lower electronic states, in our DFT code (576 atoms): 29 s on one H200.", "dielectric-dependent r²SCAN hybrid single point of the defect in the perfect supercell, with a search for lower electronic states, in our DFT code (577 atoms): 39 s on one H100.", "dielectric-dependent r²SCAN hybrid single point of the host alone in the perfect supercell, with a search for lower electronic states, in our DFT code (576 atoms): 36 s on one H200."]}